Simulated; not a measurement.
{"material": "Ni₂Ga₃ on ZnO(0001)", "family": "contacts to zinc oxide and gallium oxide", "design": {"semiconductor": "ZnO", "face": "(0001)", "contact": "Ni2Ga3"}, "name": "Ni₂Ga₃ on ZnO(0001)", "semiconductor": "ZnO", "semiconductor_face": "(0001)", "contact": "Ni2Ga3", "contact_structure": "relaxed from COD 7221118", "contact_space_group": "P-3m1", "spin": "none, so any magnetic order is left out", "terminating_element": null, "segregated_element": null, "method": "Periodic cells of alternating semiconductor and contact, each with two interfaces and its own orientation of the contact, which takes the strain. The learned potential PET-MAD chose each cell's endings and arrangement. Our DFT code then relaxed all but the semiconductor's middle in r²SCAN (PAW, 480 eV). A barrier joins r²SCAN's Fermi level to the bulk's HSE06 band edges through the electrostatic potential in that middle, with spin–orbit coupling in the valence edge. It is the named face's, and the interface energy is the mean of that face's and the opposite one's. The interface energy is against the bulk semiconductor and the strained contact, whose strain energy is the learned potential's, at the chemical potentials given, which are in the middle of any range that is left free, and against the pure element for any added atoms. That with no reservoir has each cell at the potentials that favour it least, of those that the two crystals allow. A relaxation has settled once its forces are under 0.12 eV/Å and the next step promises under 0.03 eV, or once they are under 0.35 eV/Å and two steps have gained under 0.03 eV.", "check_against_measurements": {"summary": "This method failed its comparison with measurements on such contacts. Against published electron barriers of 28 contacts on ZnO and β-Ga₂O₃, it was 0.57 eV off (root mean square), and 0.28 eV too low on average. The difference between two contacts was 0.75 eV off, which is worse than the 0.25 eV of predicting none, as it makes barriers vary with the metal far more than measured ones do. Compounds and interface energies are unchecked. That comparison came before the search was made to favour stoichiometric faces, and a rerun of most of its cases was still worse than predicting none. The calculated gaps of ZnO and β-Ga₂O₃ are only 2.50 and 4.19 eV, against a measured 3.35 (as quoted in Allen's thesis, University of Canterbury, 2008) and 4.88 (as quoted by Mock et al., Physical Review B 96, 245205, 2017), so hole barriers are probably too low. So these values are this method's, and aren't known to be a real contact's.", "properties": {}}, "notes": ["on this polar face the barrier is rough, as the potential's slope in the semiconductor's middle is followed in a straight line to the face", "every interface is clean and at 0 K; the search lets the outer 3 to 4 Å of each crystal mix, which for a reactive metal can take up most or all of the contact, as that may be only 11 Å thick", "the search is short and can miss the lowest arrangement, and the barriers have no image lowering or band bending", "the k-mesh is shifted to leave out the zone's centre, so states at a band's very edge aren't sampled; a negative barrier means that the Fermi level lies in the band, and its size is rough", "VASP supplied the band edges' small steps from the k-mesh to the true extrema, and the spin–orbit shift", "in choosing the cells, any more or less O than a stoichiometric face has was priced at whichever end of the semiconductor's range of chemical potentials favours it least", "the search could add or remove outer atoms, so the element that meets the contact needn't be the one that usually ends this face"], "caution": "Some of these results are doubtful; see the notes after them.", "electron_barrier_eV": -0.33, "hole_barrier_eV": 2.83, "hse06_band_gap_eV": 2.5, "interface_energy_J_per_m2": 1.44, "interface_energy_with_no_reservoir_J_per_m2": 1.62, "values_are": "means over the cells", "cells_without_a_result": 0, "barrier_standard_error_eV": 0.25, "barrier_standard_error_is": "from these cells' scatter", "chemical_potentials_against_the_elements_eV": {"Zn": -1.64, "O": -1.64, "Ni": -0.53, "Ga": -0.35}, "cells": [{"contact_face": "(01-11)", "contact_strains_percent": [4.5, -3.4], "area_angstrom2": 72.7, "formula": "Ga44Ni30O72Zn72", "electron_barrier_eV": -0.08, "hole_barrier_eV": 2.58, "interface_energy_J_per_m2": 1.37, "rough_electron_barrier_at_the_opposite_face_eV": -0.12, "k_mesh": [4, 2, 1], "largest_force_eV_per_angstrom": 0.115, "relaxation_settled": true, "thickest_mixed_layer_angstrom": 0.0, "contact_atoms": 74, "contact_atoms_over_3.6_angstrom_from_the_semiconductors": 49, "structure_from_the_learned_potential": {"lattice_angstrom": [[-6.478, 0.0, 0.0], [3.239, -11.219, 0.0], [-3.456, 1.941, 37.704]], "species": ["Ni", "Ni", "Ni", "Ga", "Ga", "Ga", "Ga", "Ga", "Ga", "Ni", "Ni", "Ni", "Ga", "Ni", "Ga", "Ni", "Ga", "Ni", "Ga", "Ga", "Ga", "O", "O", "O", "O", "O", "O", "O", "O", "Zn", "Zn", "Zn", "Zn", "Zn", "Zn", "Zn", "Zn", "O", "O", "O", "O", "O", "O", "O", "O", "Zn", "Zn", "Zn", "Zn", "Zn", "Zn", "Zn", "Zn", "O", "O", "O", "O", "O", "O", "O", "O", "Zn", "Zn", "Zn", "Zn", "Zn", "Zn", "Zn", "Zn", "O", "O", "O", "O", "O", "O", "O", "O", "Zn", "Zn", "Zn", "Zn", "Zn", "Zn", "Zn", "Zn", "O", "O", "O", "O", "O", "O", "O", "O", "Zn", "Zn", "Zn", "Zn", "Zn", "Zn", "Zn", "Zn", "O", "O", "O", "O", "O", "O", "O", "O", "Zn", "Zn", "Zn", "Zn", "Zn", "Zn", "Zn", "Zn", "O", "O", "O", "O", "O", "O", "O", "O", "Zn", "Zn", "Zn", "Zn", "Zn", "Zn", "Zn", "Zn", "Zn", "Zn", "Zn", "Zn", "O", "O", "O", "O", "O", "O", "Zn", "O", "Zn", "O", "Zn", "Zn", "Zn", "Zn", "O", "Zn", "O", "Zn", "Zn", "O", "O", "O", "O", "O", "O", "Zn", "Zn", "Zn", "Ga", "Ga", "Ni", "Ni", "Ni", "Ga", "Ga", "Ga", "Ni", "Ni", "Ni", "Ga", "Ga", "Ga", "Ga", "Ga", "Ga", "Ni", "Ni", "Ni", "Ga", "Ga", "Ga", "Ni", "Ni", "Ni", "Ga", "Ga", "Ga", "Ga", "Ga", "Ga", "Ni", "Ni", "Ni", "Ga", "Ga", "Ga", "Ni", "Ni", "Ni", "Ga", "Ga", "Ga", "Ga", "Ga", "Ga", "Ni", "Ni", "Ni", "Ga", "Ga", "Ga"], "cartesian_positions_angstrom": [[-4.216, -4.114, -15.593], [1.205, -7.867, -15.583], [-3.125, -0.348, -15.551], [-5.139, -1.763, -15.298], [0.152, -5.545, -15.162], [-0.865, -9.19, -15.052], [-2.242, -4.671, -14.208], [-1.168, -0.966, -14.158], [-3.325, -8.41, -14.124], [-4.388, -6.112, -13.868], [1.136, -9.865, -13.851], [-3.234, -2.345, -13.859], [-4.968, -3.914, -13.145], [-5.57, -1.651, -12.983], [-3.695, -0.075, -12.801], [-0.282, -5.52, -12.732], [0.826, -7.791, -12.68], [-1.405, -8.774, -12.699], [-1.135, -3.031, -12.622], [-3.139, -10.601, -12.623], [-2.519, -6.468, -12.452], [1.515, -8.298, -10.835], [-3.291, -0.042, -10.844], [-1.552, -2.831, -10.759], [-3.085, -5.737, -10.728], [3.162, -11.097, -10.739], [0.022, -5.594, -10.737], [-1.63, -8.432, -10.723], [-4.844, -2.837, -10.763], [-3.22, -3.779, -10.218], [-1.666, -0.932, -10.178], [-0.007, -9.401, -10.152], [-4.931, -0.975, -10.176], [1.666, -6.465, -10.094], [-3.334, -9.198, -10.108], [0.081, -3.763, -10.045], [-1.442, -6.606, -9.945], [-1.639, -0.939, -8.212], [-3.225, -3.753, -8.223], [0.0, -9.36, -8.184], [-4.881, -0.925, -8.202], [1.638, -6.528, -8.139], [-3.269, -9.325, -8.158], [0.011, -3.74, -8.101], [-1.582, -6.562, -8.035], [-4.823, -2.792, -7.531], [3.213, -11.217, -7.546], [-3.255, -0.014, -7.531], [-1.63, -2.801, -7.528], [1.59, -8.403, -7.496], [-3.219, -5.59, -7.493], [-1.624, -8.464, -7.481], [0.038, -5.595, -7.439], [-1.624, -8.428, -5.525], [-3.233, -5.602, -5.534], [-4.848, -2.796, -5.56], [1.612, -8.414, -5.538], [0.01, -5.603, -5.493], [-1.622, -2.798, -5.559], [-0.005, -11.222, -5.565], [-0.008, -0.002, -5.573], [-3.25, -9.362, -4.898], [1.633, -6.547, -4.888], [0.004, -3.719, -4.901], [-0.001, -9.361, -4.894], [-1.618, -6.552, -4.897], [-3.236, -3.731, -4.896], [-4.867, -0.93, -4.905], [-1.625, -0.933, -4.904], [-3.239, -9.35, -2.929], [1.619, -6.545, -2.929], [0.0, -3.74, -2.929], [0.0, -9.35, -2.929], [-1.619, -6.545, -2.929], [-3.239, -3.74, -2.929], [-4.858, -0.935, -2.929], [-1.619, -0.935, -2.929], [-1.619, -8.415, -2.296], [-3.239, -5.61, -2.296], [-4.858, -2.805, -2.296], [1.619, -8.415, -2.296], [0.0, -5.61, -2.296], [-1.619, -2.805, -2.296], [0.0, -11.219, -2.296], [0.0, 0.0, -2.296], [-1.619, -8.415, -0.316], [-3.239, -5.61, -0.316], [-4.858, -2.805, -0.316], [1.619, -8.415, -0.316], [0.0, -5.61, -0.316], [-1.619, -2.805, -0.316], [0.0, -11.219, -0.316], [0.0, 0.0, -0.316], [-3.239, -9.35, 0.316], [1.619, -6.545, 0.316], [0.0, -3.74, 0.316], [0.0, -9.35, 0.316], [-1.619, -6.545, 0.316], [-3.239, -3.74, 0.316], [-4.858, -0.935, 0.316], [-1.619, -0.935, 0.316], [-3.239, -9.35, 2.296], [1.619, -6.545, 2.296], [0.0, -3.74, 2.296], [0.0, -9.35, 2.296], [-1.619, -6.545, 2.296], [-3.239, -3.74, 2.296], [-4.858, -0.935, 2.296], [-1.619, -0.935, 2.296], [-1.619, -8.415, 2.929], [-3.239, -5.61, 2.929], [-4.858, -2.805, 2.929], [1.619, -8.415, 2.929], [0.0, -5.61, 2.929], [-1.619, -2.805, 2.929], [0.0, -11.219, 2.929], [0.0, 0.0, 2.929], [-1.616, -8.42, 4.914], [-3.248, -5.611, 4.912], [-4.856, -2.802, 4.918], [1.618, -8.414, 4.925], [0.003, -5.613, 4.917], [-1.626, -2.802, 4.909], [0.005, -11.211, 4.921], [-0.001, -0.001, 4.903], [-3.236, -9.358, 5.519], [1.62, -6.547, 5.543], [-0.008, -3.738, 5.507], [-0.002, -9.345, 5.548], [-1.627, -6.547, 5.506], [-3.236, -3.745, 5.523], [-4.861, -0.924, 5.514], [-1.612, -0.935, 5.523], [1.657, -8.439, 8.1], [-3.226, -5.607, 8.159], [0.015, -11.245, 8.084], [-4.865, -2.796, 8.036], [-1.642, -6.541, 7.49], [-1.596, -0.937, 7.512], [-3.222, -9.378, 7.505], [-0.021, -3.73, 7.498], [-3.234, -3.749, 7.519], [1.626, -6.549, 7.55], [-0.028, -5.608, 8.075], [-0.008, -9.341, 7.559], [-1.631, -2.794, 8.132], [-4.864, -0.914, 7.504], [-1.653, -8.388, 8.127], [3.238, -11.223, 8.188], [-0.051, -9.359, 10.516], [-3.277, -3.68, 10.759], [-0.045, -5.569, 10.05], [1.553, -6.598, 10.608], [-1.657, -2.788, 10.141], [0.006, -3.678, 10.696], [-4.792, -0.944, 10.787], [-1.663, -8.341, 10.117], [0.005, -0.03, 10.18], [-4.864, -2.763, 10.024], [1.697, -8.498, 10.115], [-3.233, -5.605, 10.177], [-3.18, -0.055, 10.089], [-1.574, -6.472, 10.99], [-3.118, -9.424, 10.986], [-1.59, -0.96, 10.912], [-4.062, -5.297, 12.721], [1.288, -9.036, 12.705], [-4.92, -3.064, 12.708], [-0.597, -10.47, 12.748], [0.483, -6.744, 12.888], [-0.271, -4.505, 13.126], [-5.534, -0.771, 13.176], [-1.35, -8.254, 13.045], [-0.771, -2.262, 13.651], [-3.076, -9.717, 13.62], [-1.938, -6.059, 13.651], [-2.868, -3.35, 13.91], [1.326, -11.388, 13.856], [-4.006, -7.383, 14.146], [-5.408, -2.849, 15.115], [-1.114, -10.316, 15.11], [-0.083, -6.571, 15.228], [-1.03, -4.222, 15.441], [-6.422, -0.462, 15.43], [-2.078, -8.002, 15.487], [-2.82, -5.695, 15.928], [2.561, -9.469, 15.936], [-1.685, -1.979, 15.965], [-3.503, -3.451, 16.485], [1.89, -7.203, 16.548], [0.805, -10.966, 16.485], [0.902, -4.835, 16.874], [-0.175, -8.629, 16.881], [-4.504, -1.108, 16.854], [-1.548, -4.068, 17.901], [-2.615, -7.811, 17.909], [-0.462, -0.312, 17.896], [-3.607, -5.454, 18.255], [1.788, -9.194, 18.267], [-2.535, -1.716, 18.247], [1.077, -6.94, 18.818], [0.014, -10.691, 18.805], [-4.32, -3.205, 18.787], [0.356, -4.686, 19.328], [-0.713, -8.437, 19.334], [-5.044, -0.946, 19.315], [-1.712, -6.083, 19.677], [-2.803, -9.812, 19.693], [-0.644, -2.329, 19.668], [-4.156, -5.305, 20.743], [1.252, -8.965, 20.775], [-3.1, -1.579, 20.733], [0.262, -6.67, 21.101], [-0.823, -10.417, 21.079], [-5.157, -2.938, 21.065], [-1.541, -8.163, 21.596], [-5.865, -0.675, 21.594], [-0.482, -4.417, 21.596]]}, "structure_relaxed_in_r2scan": {"lattice_angstrom": [[-6.478, 0.0, 0.0], [3.239, -11.219, 0.0], [-3.405, 1.914, 37.72]], "species": ["Ni", "Ni", "Ni", "Ga", "Ga", "Ga", "Ga", "Ga", "Ga", "Ni", "Ni", "Ni", "Ga", "Ni", "Ga", "Ni", "Ga", "Ni", "Ga", "Ga", "Ga", "O", "O", "O", "O", "O", "O", "O", "O", "Zn", "Zn", "Zn", "Zn", "Zn", "Zn", "Zn", "Zn", "O", "O", "O", "O", "O", "O", "O", "O", "Zn", "Zn", "Zn", "Zn", "Zn", "Zn", "Zn", "Zn", "O", "O", "O", "O", "O", "O", "O", "O", "Zn", "Zn", "Zn", "Zn", "Zn", "Zn", "Zn", "Zn", "O", "O", "O", "O", "O", "O", "O", "O", "Zn", "Zn", "Zn", "Zn", "Zn", "Zn", "Zn", "Zn", "O", "O", "O", "O", "O", "O", "O", "O", "Zn", "Zn", "Zn", "Zn", "Zn", "Zn", "Zn", "Zn", "O", "O", "O", "O", "O", "O", "O", "O", "Zn", "Zn", "Zn", "Zn", "Zn", "Zn", "Zn", "Zn", "O", "O", "O", "O", "O", "O", "O", "O", "Zn", "Zn", "Zn", "Zn", "Zn", "Zn", "Zn", "Zn", "Zn", "Zn", "Zn", "Zn", "O", "O", "O", "O", "O", "O", "Zn", "O", "Zn", "O", "Zn", "Zn", "Zn", "Zn", "O", "Zn", "O", "Zn", "Zn", "O", "O", "O", "O", "O", "O", "Zn", "Zn", "Zn", "Ga", "Ga", "Ni", "Ni", "Ni", "Ga", "Ga", "Ga", "Ni", "Ni", "Ni", "Ga", "Ga", "Ga", "Ga", "Ga", "Ga", "Ni", "Ni", "Ni", "Ga", "Ga", "Ga", "Ni", "Ni", "Ni", "Ga", "Ga", "Ga", "Ga", "Ga", "Ga", "Ni", "Ni", "Ni", "Ga", "Ga", "Ga", "Ni", "Ni", "Ni", "Ga", "Ga", "Ga", "Ga", "Ga", "Ga", "Ni", "Ni", "Ni", "Ga", "Ga", "Ga"], "cartesian_positions_angstrom": [[-4.225, -4.106, -15.598], [1.189, -7.852, -15.584], [-3.139, -0.332, -15.572], [-5.149, -1.76, -15.318], [0.138, -5.536, -15.173], [-0.871, -9.177, -15.069], [-2.254, -4.668, -14.203], [-1.183, -0.969, -14.172], [-3.334, -8.42, -14.127], [-4.419, -6.107, -13.887], [1.125, -9.869, -13.875], [-3.253, -2.326, -13.88], [-4.954, -3.915, -13.126], [-5.585, -1.642, -13.017], [-3.683, -0.08, -12.796], [-0.298, -5.509, -12.746], [0.852, -7.814, -12.673], [-1.414, -8.755, -12.701], [-1.168, -3.007, -12.634], [-3.169, -10.593, -12.642], [-2.558, -6.465, -12.476], [1.517, -8.293, -10.8], [-3.303, -0.046, -10.824], [-1.545, -2.832, -10.759], [-3.082, -5.751, -10.725], [3.155, -11.079, -10.743], [0.006, -5.595, -10.72], [-1.626, -8.434, -10.702], [-4.85, -2.852, -10.705], [-3.215, -3.784, -10.227], [-1.665, -0.929, -10.192], [-0.003, -9.403, -10.155], [-4.943, -0.976, -10.18], [1.656, -6.45, -10.104], [-3.327, -9.191, -10.098], [0.069, -3.77, -10.031], [-1.448, -6.613, -9.943], [-1.641, -0.941, -8.211], [-3.218, -3.758, -8.215], [0.001, -9.365, -8.173], [-4.889, -0.923, -8.194], [1.637, -6.526, -8.133], [-3.27, -9.328, -8.142], [0.004, -3.744, -8.079], [-1.583, -6.569, -8.023], [-4.82, -2.795, -7.549], [3.208, -11.219, -7.545], [-3.258, -0.018, -7.539], [-1.632, -2.799, -7.526], [1.588, -8.399, -7.501], [-3.218, -5.594, -7.496], [-1.621, -8.469, -7.482], [0.037, -5.6, -7.44], [-1.624, -8.43, -5.517], [-3.233, -5.603, -5.527], [-4.846, -2.796, -5.563], [1.61, -8.414, -5.533], [0.01, -5.604, -5.485], [-1.623, -2.797, -5.549], [-0.006, -11.224, -5.561], [-0.011, -0.003, -5.564], [-3.251, -9.36, -4.903], [1.634, -6.546, -4.892], [0.007, -3.717, -4.908], [-0.0, -9.362, -4.899], [-1.618, -6.551, -4.902], [-3.238, -3.731, -4.901], [-4.867, -0.932, -4.912], [-1.626, -0.932, -4.907], [-3.239, -9.35, -2.929], [1.619, -6.545, -2.929], [0.0, -3.74, -2.929], [0.0, -9.35, -2.929], [-1.619, -6.545, -2.929], [-3.239, -3.74, -2.929], [-4.858, -0.935, -2.929], [-1.619, -0.935, -2.929], [-1.619, -8.415, -2.296], [-3.239, -5.61, -2.296], [-4.858, -2.805, -2.296], [1.619, -8.415, -2.296], [0.0, -5.61, -2.296], [-1.619, -2.805, -2.296], [0.0, -11.219, -2.296], [0.0, 0.0, -2.296], [-1.619, -8.415, -0.316], [-3.239, -5.61, -0.316], [-4.858, -2.805, -0.316], [1.619, -8.415, -0.316], [0.0, -5.61, -0.316], [-1.619, -2.805, -0.316], [0.0, -11.219, -0.316], [0.0, 0.0, -0.316], [-3.239, -9.35, 0.316], [1.619, -6.545, 0.316], [0.0, -3.74, 0.316], [0.0, -9.35, 0.316], [-1.619, -6.545, 0.316], [-3.239, -3.74, 0.316], [-4.858, -0.935, 0.316], [-1.619, -0.935, 0.316], [-3.239, -9.35, 2.296], [1.619, -6.545, 2.296], [0.0, -3.74, 2.296], [0.0, -9.35, 2.296], [-1.619, -6.545, 2.296], [-3.239, -3.74, 2.296], [-4.858, -0.935, 2.296], [-1.619, -0.935, 2.296], [-1.619, -8.415, 2.929], [-3.239, -5.61, 2.929], [-4.858, -2.805, 2.929], [1.619, -8.415, 2.929], [0.0, -5.61, 2.929], [-1.619, -2.805, 2.929], [0.0, -11.219, 2.929], [0.0, 0.0, 2.929], [-1.614, -8.422, 4.907], [-3.246, -5.614, 4.903], [-4.856, -2.803, 4.91], [1.62, -8.415, 4.918], [0.005, -5.618, 4.91], [-1.626, -2.802, 4.899], [0.009, -11.209, 4.912], [-0.002, 0.001, 4.895], [-3.234, -9.356, 5.526], [1.623, -6.548, 5.55], [-0.009, -3.74, 5.504], [0.001, -9.344, 5.554], [-1.626, -6.55, 5.511], [-3.234, -3.747, 5.521], [-4.859, -0.921, 5.508], [-1.61, -0.935, 5.526], [1.66, -8.443, 8.126], [-3.222, -5.61, 8.169], [0.018, -11.248, 8.092], [-4.866, -2.797, 8.019], [-1.64, -6.548, 7.484], [-1.592, -0.942, 7.504], [-3.22, -9.376, 7.503], [-0.025, -3.736, 7.481], [-3.231, -3.755, 7.503], [1.629, -6.554, 7.544], [-0.026, -5.61, 8.088], [-0.002, -9.342, 7.552], [-1.629, -2.801, 8.144], [-4.861, -0.91, 7.484], [-1.647, -8.392, 8.152], [3.245, -11.225, 8.194], [-0.028, -9.373, 10.564], [-3.306, -3.677, 10.754], [-0.035, -5.56, 10.049], [1.561, -6.584, 10.624], [-1.664, -2.804, 10.141], [0.023, -3.663, 10.721], [-4.771, -0.952, 10.807], [-1.642, -8.348, 10.129], [0.019, -0.023, 10.173], [-4.87, -2.753, 9.982], [1.707, -8.483, 10.126], [-3.219, -5.609, 10.172], [-3.162, -0.065, 10.08], [-1.562, -6.46, 11.007], [-3.104, -9.423, 11.011], [-1.568, -0.972, 10.892], [-4.072, -5.281, 12.754], [1.278, -9.061, 12.767], [-4.92, -3.046, 12.744], [-0.627, -10.452, 12.791], [0.48, -6.748, 12.893], [-0.263, -4.501, 13.131], [-5.568, -0.764, 13.167], [-1.353, -8.236, 13.088], [-0.782, -2.272, 13.691], [-3.077, -9.713, 13.632], [-1.944, -6.04, 13.672], [-2.872, -3.359, 13.935], [1.316, -11.395, 13.85], [-3.997, -7.372, 14.148], [-5.404, -2.848, 15.142], [-1.131, -10.321, 15.145], [-0.09, -6.571, 15.248], [-1.032, -4.232, 15.444], [-6.429, -0.467, 15.425], [-2.082, -8.008, 15.498], [-2.816, -5.693, 15.95], [2.548, -9.473, 15.937], [-1.681, -1.984, 15.984], [-3.499, -3.447, 16.513], [1.891, -7.197, 16.554], [0.794, -10.971, 16.505], [0.911, -4.836, 16.895], [-0.163, -8.624, 16.9], [-4.507, -1.115, 16.889], [-1.538, -4.078, 17.914], [-2.609, -7.814, 17.913], [-0.454, -0.316, 17.905], [-3.595, -5.456, 18.274], [1.803, -9.202, 18.273], [-2.513, -1.72, 18.266], [1.091, -6.946, 18.824], [0.025, -10.694, 18.816], [-4.303, -3.21, 18.806], [0.366, -4.693, 19.356], [-0.704, -8.436, 19.361], [-5.029, -0.954, 19.338], [-1.689, -6.094, 19.686], [-2.778, -9.816, 19.688], [-0.614, -2.346, 19.673], [-4.126, -5.32, 20.753], [1.277, -8.985, 20.773], [-3.07, -1.597, 20.739], [0.298, -6.681, 21.117], [-0.803, -10.434, 21.082], [-5.124, -2.95, 21.082], [-1.514, -8.169, 21.609], [-5.854, -0.683, 21.597], [-0.459, -4.43, 21.619]]}}, {"contact_face": "(10-11)", "contact_strains_percent": [4.5, -3.4], "area_angstrom2": 72.7, "formula": "Ga44Ni24O72Zn72", "electron_barrier_eV": -0.58, "hole_barrier_eV": 3.08, "interface_energy_J_per_m2": 1.51, "rough_electron_barrier_at_the_opposite_face_eV": -0.01, "depth_of_the_deepest_atom_whose_bonding_differs_from_the_bulks_angstrom": 5.4, "k_mesh": [4, 2, 1], "largest_force_eV_per_angstrom": 0.087, "relaxation_settled": true, "thickest_mixed_layer_angstrom": 0.0, "contact_atoms": 68, "contact_atoms_over_3.6_angstrom_from_the_semiconductors": 50, "structure_from_the_learned_potential": {"lattice_angstrom": [[-6.478, 0.0, 0.0], [3.239, -11.219, 0.0], [-0.562, -1.922, 37.293]], "species": ["Ga", "Ga", "Ga", "Ga", "Ga", "Ga", "Ga", "Ga", "Ga", "Ni", "Ni", "Ni", "Ni", "Ni", "Ni", "Ga", "Ga", "Ga", "Ga", "Ga", "Ga", "Ga", "Ga", "Ga", "O", "O", "O", "O", "O", "O", "O", "O", "Zn", "Zn", "Zn", "Zn", "Zn", "Zn", "Zn", "Zn", "O", "O", "O", "O", "O", "O", "O", "O", "Zn", "Zn", "Zn", "Zn", "Zn", "Zn", "Zn", "Zn", "O", "O", "O", "O", "O", "O", "O", "O", "Zn", "Zn", "Zn", "Zn", "Zn", "Zn", "Zn", "Zn", "O", "O", "O", "O", "O", "O", "O", "O", "Zn", "Zn", "Zn", "Zn", "Zn", "Zn", "Zn", "Zn", "O", "O", "O", "O", "O", "O", "O", "O", "Zn", "Zn", "Zn", "Zn", "Zn", "Zn", "Zn", "Zn", "O", "O", "O", "O", "O", "O", "O", "O", "Zn", "Zn", "Zn", "Zn", "Zn", "Zn", "Zn", "Zn", "O", "O", "O", "O", "O", "O", "O", "O", "Zn", "Zn", "Zn", "Zn", "Zn", "Zn", "Zn", "Zn", "Zn", "Zn", "Zn", "O", "O", "O", "O", "Zn", "O", "O", "Zn", "Zn", "O", "Zn", "O", "Zn", "O", "O", "Zn", "Zn", "Zn", "O", "O", "O", "Zn", "Zn", "Zn", "O", "O", "Zn", "O", "Zn", "Ga", "Ga", "Ga", "Ga", "Ga", "Ga", "Ga", "Ga", "Ni", "Ni", "Ni", "Ni", "Ni", "Ni", "Ga", "Ga", "Ga", "Ga", "Ga", "Ga", "Ga", "Ga", "Ga", "Ni", "Ni", "Ni", "Ni", "Ni", "Ni", "Ga", "Ga", "Ga", "Ga", "Ga", "Ga", "Ga", "Ga", "Ga", "Ni", "Ni", "Ni", "Ni", "Ni", "Ni"], "cartesian_positions_angstrom": [[-3.332, -0.145, -15.751], [-2.244, -3.966, -15.705], [-1.048, -1.512, -15.74], [-1.173, -7.669, -15.629], [-4.811, -2.688, -15.641], [-2.641, -10.17, -15.59], [-3.706, -6.426, -15.51], [0.125, -5.208, -15.493], [1.192, -8.975, -15.48], [-5.116, -0.766, -14.183], [-2.919, -2.092, -14.158], [-4.088, -4.459, -14.106], [-0.735, -9.604, -14.054], [-3.098, -8.275, -14.022], [-1.723, -5.792, -13.977], [-0.778, -1.417, -13.272], [-2.929, -10.375, -12.775], [1.326, -8.508, -12.77], [0.333, -5.537, -12.757], [-1.833, -3.69, -12.769], [-4.994, -2.75, -12.771], [-3.056, -0.106, -12.775], [-1.22, -7.825, -12.626], [-3.591, -6.211, -12.613], [-3.133, -11.032, -10.861], [-4.895, -2.768, -10.825], [-3.19, -0.044, -10.828], [-1.711, -2.985, -10.838], [1.568, -8.474, -10.773], [0.053, -5.556, -10.754], [-1.545, -8.282, -10.732], [-3.319, -5.737, -10.723], [-1.516, -0.993, -10.295], [-4.855, -0.889, -10.165], [-3.351, -3.813, -10.121], [-0.029, -9.415, -10.096], [-0.026, -3.701, -10.1], [-3.207, -9.21, -10.087], [-1.592, -6.423, -10.039], [1.528, -6.634, -10.018], [-1.582, -0.948, -8.306], [-4.845, -0.93, -8.213], [-3.266, -3.749, -8.175], [-0.002, -9.37, -8.153], [-0.003, -3.724, -8.157], [-3.228, -9.326, -8.149], [-1.617, -6.52, -8.106], [1.599, -6.56, -8.089], [0.003, -0.004, -7.55], [-1.643, -2.787, -7.543], [-3.198, -0.041, -7.548], [-4.866, -2.783, -7.503], [-1.603, -8.408, -7.484], [-3.256, -5.604, -7.472], [1.611, -8.442, -7.468], [-0.002, -5.577, -7.457], [-1.615, -8.417, -5.531], [-3.243, -5.603, -5.523], [-4.861, -2.794, -5.549], [1.618, -8.423, -5.521], [-0.003, -5.597, -5.512], [-1.627, -2.795, -5.579], [0.011, -11.231, -5.584], [0.001, -0.004, -5.584], [-3.235, -9.362, -4.896], [1.615, -6.548, -4.888], [-0.01, -3.72, -4.894], [-0.002, -9.37, -4.895], [-1.624, -6.546, -4.889], [-3.24, -3.728, -4.895], [-4.854, -0.924, -4.902], [-1.612, -0.934, -4.899], [-3.239, -9.35, -2.929], [1.619, -6.545, -2.929], [0.0, -3.74, -2.929], [0.0, -9.35, -2.929], [-1.619, -6.545, -2.929], [-3.239, -3.74, -2.929], [-4.858, -0.935, -2.929], [-1.619, -0.935, -2.929], [-1.619, -8.415, -2.296], [-3.239, -5.61, -2.296], [-4.858, -2.805, -2.296], [1.619, -8.415, -2.296], [0.0, -5.61, -2.296], [-1.619, -2.805, -2.296], [0.0, -11.219, -2.296], [0.0, 0.0, -2.296], [-1.619, -8.415, -0.316], [-3.239, -5.61, -0.316], [-4.858, -2.805, -0.316], [1.619, -8.415, -0.316], [0.0, -5.61, -0.316], [-1.619, -2.805, -0.316], [0.0, -11.219, -0.316], [0.0, 0.0, -0.316], [-3.239, -9.35, 0.316], [1.619, -6.545, 0.316], [0.0, -3.74, 0.316], [0.0, -9.35, 0.316], [-1.619, -6.545, 0.316], [-3.239, -3.74, 0.316], [-4.858, -0.935, 0.316], [-1.619, -0.935, 0.316], [-3.239, -9.35, 2.296], [1.619, -6.545, 2.296], [0.0, -3.74, 2.296], [0.0, -9.35, 2.296], [-1.619, -6.545, 2.296], [-3.239, -3.74, 2.296], [-4.858, -0.935, 2.296], [-1.619, -0.935, 2.296], [-1.619, -8.415, 2.929], [-3.239, -5.61, 2.929], [-4.858, -2.805, 2.929], [1.619, -8.415, 2.929], [0.0, -5.61, 2.929], [-1.619, -2.805, 2.929], [0.0, -11.219, 2.929], [0.0, 0.0, 2.929], [-1.595, -8.407, 4.929], [-3.183, -5.651, 4.88], [-4.917, -2.794, 4.903], [1.64, -8.393, 4.983], [0.014, -5.588, 4.944], [-1.7, -2.836, 4.92], [0.011, -11.219, 4.927], [-0.018, -0.004, 4.936], [-3.195, -9.368, 5.524], [1.643, -6.495, 5.335], [-0.077, -3.709, 5.561], [0.001, -9.37, 5.526], [-1.572, -6.552, 5.567], [-3.32, -3.78, 5.656], [-4.856, -0.926, 5.511], [-1.632, -0.985, 5.561], [1.673, -8.35, 7.888], [-4.634, -2.918, 7.686], [-3.252, -5.288, 7.706], [-1.585, -0.925, 7.554], [0.006, -3.65, 7.565], [0.038, -9.289, 7.536], [-1.598, -6.398, 7.561], [0.052, 0.006, 8.12], [-3.168, -9.3, 7.543], [-4.791, -0.95, 7.538], [-1.567, -8.284, 8.166], [0.05, -11.18, 8.163], [1.714, -6.49, 8.303], [-0.035, -5.445, 8.334], [-3.224, -3.658, 8.812], [-1.491, -2.701, 8.428], [0.064, -11.129, 10.146], [-1.476, -8.236, 10.115], [-4.833, -0.788, 10.688], [-3.005, -9.287, 10.874], [1.715, -6.472, 10.4], [0.043, 0.11, 10.101], [-1.339, -2.606, 10.418], [0.089, -5.347, 10.338], [-3.036, -3.653, 10.742], [-1.34, -6.491, 11.072], [-1.569, -0.753, 11.029], [-3.183, -5.61, 11.196], [1.721, -8.354, 11.056], [-0.096, -9.343, 11.091], [-4.65, -2.596, 11.361], [0.044, -3.635, 11.416], [-3.15, -5.83, 13.134], [1.694, -8.414, 13.103], [-4.067, -2.29, 13.22], [-0.443, -0.997, 13.33], [-1.954, -9.67, 13.134], [0.454, -10.907, 13.332], [-0.649, -7.049, 13.422], [-1.524, -3.683, 13.481], [2.52, -10.182, 14.577], [1.491, -6.537, 14.551], [0.43, -2.81, 14.592], [-2.733, -7.837, 14.565], [-4.849, -0.414, 14.561], [-3.654, -4.094, 14.688], [0.625, -10.877, 15.948], [-0.465, -7.139, 15.958], [-1.509, -3.38, 16.016], [-1.939, -9.638, 15.931], [0.813, -4.735, 16.026], [-3.072, -5.956, 16.063], [-4.166, -2.188, 16.079], [-0.242, -0.916, 16.134], [1.917, -8.421, 16.18], [-4.542, -0.227, 17.378], [-3.436, -4.014, 17.41], [-2.374, -7.776, 17.417], [-2.21, -1.547, 17.504], [-1.123, -5.345, 17.524], [-0.069, -9.059, 17.487], [0.004, -0.843, 18.77], [1.074, -4.646, 18.716], [2.161, -8.372, 18.804], [-1.497, -3.389, 18.83], [-0.438, -7.173, 18.878], [0.622, -10.852, 18.876], [-4.131, -2.18, 18.929], [-3.05, -5.931, 18.968], [-1.961, -9.655, 19.006], [-1.902, -1.444, 20.203], [-0.813, -5.245, 20.201], [0.254, -8.963, 20.284], [0.414, -2.782, 20.304], [1.488, -6.567, 20.373], [2.556, -10.26, 20.403]]}, "structure_relaxed_in_r2scan": {"lattice_angstrom": [[-6.478, 0.0, 0.0], [3.239, -11.219, 0.0], [-0.56, -1.936, 37.277]], "species": ["Ga", "Ga", "Ga", "Ga", "Ga", "Ga", "Ga", "Ga", "Ga", "Ni", "Ni", "Ni", "Ni", "Ni", "Ni", "Ga", "Ga", "Ga", "Ga", "Ga", "Ga", "Ga", "Ga", "Ga", "O", "O", "O", "O", "O", "O", "O", "O", "Zn", "Zn", "Zn", "Zn", "Zn", "Zn", "Zn", "Zn", "O", "O", "O", "O", "O", "O", "O", "O", "Zn", "Zn", "Zn", "Zn", "Zn", "Zn", "Zn", "Zn", "O", "O", "O", "O", "O", "O", "O", "O", "Zn", "Zn", "Zn", "Zn", "Zn", "Zn", "Zn", "Zn", "O", "O", "O", "O", "O", "O", "O", "O", "Zn", "Zn", "Zn", "Zn", "Zn", "Zn", "Zn", "Zn", "O", "O", "O", "O", "O", "O", "O", "O", "Zn", "Zn", "Zn", "Zn", "Zn", "Zn", "Zn", "Zn", "O", "O", "O", "O", "O", "O", "O", "O", "Zn", "Zn", "Zn", "Zn", "Zn", "Zn", "Zn", "Zn", "O", "O", "O", "O", "O", "O", "O", "O", "Zn", "Zn", "Zn", "Zn", "Zn", "Zn", "Zn", "Zn", "Zn", "Zn", "Zn", "O", "O", "O", "O", "Zn", "O", "O", "Zn", "Zn", "O", "Zn", "O", "Zn", "O", "O", "Zn", "Zn", "Zn", "O", "O", "O", "Zn", "Zn", "Zn", "O", "O", "Zn", "O", "Zn", "Ga", "Ga", "Ga", "Ga", "Ga", "Ga", "Ga", "Ga", "Ni", "Ni", "Ni", "Ni", "Ni", "Ni", "Ga", "Ga", "Ga", "Ga", "Ga", "Ga", "Ga", "Ga", "Ga", "Ni", "Ni", "Ni", "Ni", "Ni", "Ni", "Ga", "Ga", "Ga", "Ga", "Ga", "Ga", "Ga", "Ga", "Ga", "Ni", "Ni", "Ni", "Ni", "Ni", "Ni"], "cartesian_positions_angstrom": [[-3.317, -0.139, -15.719], [-2.23, -3.977, -15.688], [-1.044, -1.511, -15.704], [-1.157, -7.66, -15.619], [-4.807, -2.689, -15.606], [-2.633, -10.168, -15.556], [-3.697, -6.426, -15.485], [0.128, -5.214, -15.472], [1.197, -8.958, -15.474], [-5.101, -0.756, -14.153], [-2.907, -2.106, -14.151], [-4.099, -4.464, -14.096], [-0.694, -9.592, -14.046], [-3.098, -8.282, -14.02], [-1.706, -5.805, -13.956], [-0.781, -1.405, -13.224], [-2.942, -10.369, -12.774], [1.332, -8.578, -12.786], [0.351, -5.497, -12.769], [-1.791, -3.697, -12.774], [-5.009, -2.743, -12.768], [-3.06, -0.12, -12.762], [-1.211, -7.824, -12.623], [-3.609, -6.232, -12.621], [-3.119, -11.037, -10.822], [-4.899, -2.773, -10.806], [-3.19, -0.045, -10.803], [-1.722, -2.987, -10.802], [1.573, -8.478, -10.752], [0.061, -5.554, -10.73], [-1.541, -8.279, -10.715], [-3.322, -5.748, -10.717], [-1.508, -0.991, -10.309], [-4.848, -0.898, -10.159], [-3.359, -3.823, -10.127], [-0.026, -9.412, -10.101], [-0.034, -3.699, -10.098], [-3.203, -9.21, -10.088], [-1.587, -6.413, -10.053], [1.526, -6.642, -10.02], [-1.579, -0.948, -8.297], [-4.841, -0.935, -8.188], [-3.275, -3.757, -8.161], [-0.004, -9.372, -8.138], [-0.006, -3.723, -8.138], [-3.226, -9.322, -8.132], [-1.617, -6.518, -8.1], [1.596, -6.566, -8.076], [0.006, -0.002, -7.563], [-1.65, -2.79, -7.559], [-3.192, -0.042, -7.558], [-4.868, -2.786, -7.505], [-1.6, -8.404, -7.494], [-3.257, -5.612, -7.482], [1.611, -8.447, -7.475], [-0.002, -5.578, -7.467], [-1.613, -8.417, -5.524], [-3.243, -5.606, -5.516], [-4.861, -2.797, -5.535], [1.619, -8.425, -5.511], [-0.002, -5.599, -5.506], [-1.629, -2.797, -5.574], [0.014, -11.233, -5.574], [0.002, -0.005, -5.576], [-3.232, -9.362, -4.907], [1.616, -6.548, -4.899], [-0.012, -3.72, -4.906], [-0.001, -9.371, -4.906], [-1.622, -6.546, -4.899], [-3.239, -3.73, -4.906], [-4.853, -0.924, -4.914], [-1.61, -0.936, -4.91], [-3.239, -9.35, -2.929], [1.619, -6.545, -2.929], [0.0, -3.74, -2.929], [0.0, -9.35, -2.929], [-1.619, -6.545, -2.929], [-3.239, -3.74, -2.929], [-4.858, -0.935, -2.929], [-1.619, -0.935, -2.929], [-1.619, -8.415, -2.296], [-3.239, -5.61, -2.296], [-4.858, -2.805, -2.296], [1.619, -8.415, -2.296], [0.0, -5.61, -2.296], [-1.619, -2.805, -2.296], [0.0, -11.219, -2.296], [0.0, 0.0, -2.296], [-1.619, -8.415, -0.316], [-3.239, -5.61, -0.316], [-4.858, -2.805, -0.316], [1.619, -8.415, -0.316], [0.0, -5.61, -0.316], [-1.619, -2.805, -0.316], [0.0, -11.219, -0.316], [0.0, 0.0, -0.316], [-3.239, -9.35, 0.316], [1.619, -6.545, 0.316], [0.0, -3.74, 0.316], [0.0, -9.35, 0.316], [-1.619, -6.545, 0.316], [-3.239, -3.74, 0.316], [-4.858, -0.935, 0.316], [-1.619, -0.935, 0.316], [-3.239, -9.35, 2.296], [1.619, -6.545, 2.296], [0.0, -3.74, 2.296], [0.0, -9.35, 2.296], [-1.619, -6.545, 2.296], [-3.239, -3.74, 2.296], [-4.858, -0.935, 2.296], [-1.619, -0.935, 2.296], [-1.619, -8.415, 2.929], [-3.239, -5.61, 2.929], [-4.858, -2.805, 2.929], [1.619, -8.415, 2.929], [0.0, -5.61, 2.929], [-1.619, -2.805, 2.929], [0.0, -11.219, 2.929], [0.0, 0.0, 2.929], [-1.59, -8.411, 4.921], [-3.156, -5.667, 4.858], [-4.908, -2.792, 4.907], [1.639, -8.378, 4.969], [0.032, -5.591, 4.934], [-1.696, -2.834, 4.922], [0.01, -11.213, 4.916], [-0.018, 0.004, 4.926], [-3.198, -9.354, 5.536], [1.666, -6.478, 5.376], [-0.065, -3.715, 5.579], [0.009, -9.363, 5.54], [-1.554, -6.553, 5.582], [-3.306, -3.788, 5.61], [-4.856, -0.919, 5.526], [-1.633, -0.975, 5.566], [1.665, -8.378, 7.956], [-4.704, -2.879, 7.78], [-3.299, -5.332, 7.696], [-1.607, -0.915, 7.543], [-0.014, -3.649, 7.574], [0.034, -9.291, 7.534], [-1.602, -6.404, 7.562], [0.022, 0.012, 8.15], [-3.18, -9.298, 7.54], [-4.814, -0.932, 7.54], [-1.576, -8.285, 8.19], [0.035, -11.177, 8.197], [1.692, -6.517, 8.326], [-0.057, -5.453, 8.364], [-3.246, -3.664, 8.76], [-1.516, -2.687, 8.434], [0.036, -11.118, 10.16], [-1.475, -8.218, 10.12], [-4.856, -0.745, 10.774], [-2.978, -9.306, 10.908], [1.71, -6.47, 10.432], [0.011, 0.093, 10.108], [-1.37, -2.589, 10.401], [0.092, -5.331, 10.343], [-3.052, -3.658, 10.722], [-1.322, -6.488, 11.115], [-1.602, -0.743, 11.047], [-3.186, -5.6, 11.197], [1.738, -8.362, 11.047], [-0.096, -9.319, 11.111], [-4.657, -2.594, 11.361], [-0.003, -3.631, 11.433], [-3.143, -5.847, 13.154], [1.72, -8.4, 13.128], [-4.126, -2.317, 13.241], [-0.483, -0.968, 13.397], [-1.97, -9.708, 13.142], [0.458, -10.87, 13.38], [-0.643, -7.132, 13.424], [-1.526, -3.672, 13.474], [2.518, -10.176, 14.661], [1.498, -6.531, 14.576], [0.415, -2.781, 14.625], [-2.709, -7.851, 14.566], [-4.843, -0.422, 14.563], [-3.641, -4.1, 14.678], [0.647, -10.899, 16.003], [-0.462, -7.139, 15.961], [-1.525, -3.394, 15.996], [-1.953, -9.654, 15.971], [0.817, -4.723, 16.041], [-3.06, -5.952, 16.071], [-4.151, -2.195, 16.085], [-0.229, -0.93, 16.201], [1.925, -8.382, 16.212], [-4.537, -0.248, 17.399], [-3.426, -4.014, 17.43], [-2.37, -7.766, 17.43], [-2.211, -1.574, 17.525], [-1.119, -5.342, 17.525], [-0.079, -9.068, 17.476], [0.025, -0.856, 18.811], [1.082, -4.654, 18.721], [2.176, -8.378, 18.815], [-1.479, -3.402, 18.84], [-0.422, -7.171, 18.871], [0.638, -10.86, 18.877], [-4.123, -2.188, 18.952], [-3.042, -5.925, 18.978], [-1.954, -9.653, 19.01], [-1.895, -1.456, 20.205], [-0.798, -5.258, 20.211], [0.266, -8.968, 20.261], [0.419, -2.798, 20.337], [1.501, -6.579, 20.399], [2.57, -10.27, 20.42]]}}], "notes_on_the_results": {"notes": ["at electron barriers under 0.37 eV the Fermi level is inside r²SCAN's own conduction band, whose electrons may hold the barrier up", "the search could add or remove atoms at the chemical potentials given, as if from a reservoir, and the interface energy includes what that gained; had the two crystals been their only source, with pure elements left over, the same cells would give 1.62 J/m², or less if those elements reacted in turn"]}, "run_times": ["structure search with the learned potential PET-MAD, 3 runs (181 to 218 atoms): 782 to 1,241 s each on 16 vCPUs (AMD EPYC).", "r²SCAN relaxation in our DFT code, 2 runs (212 to 218 atoms): 447 to 552 s each on 16 vCPUs (AMD EPYC).", "r²SCAN single point in our DFT code (218 atoms): 1,179 s on 16 vCPUs (AMD EPYC).", "r²SCAN single point in our DFT code (212 atoms): 275 s on 16 vCPUs (AMD EPYC)."]}